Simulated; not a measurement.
{"formula": "CaHfNi10", "space_group": "Pmmm", "property": "magnetic ground state among collinear orders", "method": {"name": "r²SCAN", "program": "dft", "known_error": "On metals of V to Ni other than oxides and halides in our tests, it told rightly whether a magnet has a net moment or is an antiferromagnet in 82 of 96, made strong magnets' net moments 14% too large on average, and gave moments to 13 of 22 that have no magnetic order. Its competing phases and elements may have used any of our builds. Put on one zero, their energies agreed within 0.13 meV per atom in nine of ten, but about one magnetic run in fifty ended in another state."}, "notes": ["The moments are spins alone, and a site's is that within a sphere whose radius is about 0.4 of its atom's shortest bond.", "A label such as Ni1 counts that element's sites, in the structure's order.", "The values with spin–orbit coupling rest on a further run, with no atom moved and the spins started along c. All the others leave it out.", "Moments that are too large can reverse the polarisation's sign, as they do in iron.", "In our tests r²SCAN made most magnetic metals' net moments too large, a few by over half. A weak moment can be several times too large, and even a large one may not be real."], "caution": "Some of these results are doubtful; see the notes after them.", "structure": {"cell": {"a": 3.903, "b": 4.776, "c": 8.275}, "sites": [["Ca", "1a", 0, 0, 0], ["Hf", "1g", 0, 0.5, 0.5], ["Ni", "1d", 0.5, 0, 0.5], ["Ni", "1f", 0.5, 0.5, 0], ["Ni", "2q", 0, 0, 0.341], ["Ni", "2r", 0, 0.5, 0.1775], ["Ni", "4v", 0.5, 0.2564, 0.2598]], "relaxed_in": "r²SCAN", "starting_structure": "a calculated one from the Alexandria database"}, "values": {"magnetic_order": "ferromagnetic", "kind_of_order_is_decided_in_this_method": true, "net_moment_μB_per_formula_unit": 3.91, "magnetisation_T": 0.3, "site_moments_μB": {"Ca": -0.04, "Hf": -0.1, "Ni1": 0.51, "Ni2": 0.55, "Ni3": 0.37, "Ni4": 0.43, "Ni5": 0.51}, "spin_polarisation_at_fermi_level_percent": -51, "with_spin_orbit": {"sizes_of_spin_moments_μB": {"Ni": {"from": 0.37, "to": 0.55}}, "net_spin_moment_μB_per_formula_unit": 3.97}, "without_it_on_the_same_k_points": {"sizes_of_spin_moments_μB": {"Ni": {"from": 0.37, "to": 0.55}}, "net_spin_moment_μB_per_formula_unit": 4.0}, "list_of_orders": [{"order": "parallel spins", "energy_meV_per_magnetic_atom": 0}, {"order": "no moments", "energy_meV_per_magnetic_atom": 28}]}, "ground_state": {"method": "r²SCAN", "program": "dft", "energy_above_hull_meV_per_atom": 33}, "notes_on_the_results": {"notes": ["By their coarse meshes of k-points, the list's energies can be several meV off.", "The polarisation is averaged over about 0.1 eV, and is negative since it favours the minority spin.", "This is the lowest state found from 12 collinear starts. The list's distances and energies, per Ni, are from rougher runs with fewer k-points, on the structure relaxed from parallel spins. With the two compared states relaxed and with the full k-points, the best other state lies 28 meV per Ni higher."]}}